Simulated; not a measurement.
{"formula": "CoV2O6", "space_group": "C2/m", "property": "effective masses", "method": {"name": "r²SCAN+U without spin–orbit coupling or phonons, as the bare bands' conductivity masses, averaged over each edge's carriers at 300 K", "program": "The DFT code and BoltzTraP2 26.3.1"}, "notes": ["A carrier's mass is the harmonic mean over directions.", "The distance to the next band is the least at one k-point, among the states within 0.1 eV of the edge.", "The moments are held in their order, which a real crystal may have lost at 300 K. Another order, even of nearly the same energy, can halve or double a heavy mass.", "These masses can depend strongly on the U, and with the same U two codes differed by a quarter in one of our tests. Real carriers in such a crystal may hop as small polarons, which are left out.", "The remaining notes are on the crystal's structure and ground state.", "In our tests on oxides, the gap in r²SCAN with a U missed measured ones by 0.5 eV on average, and was about as often too wide as too narrow.", "r²SCAN+U can choose the wrong magnetic order, or give one to a crystal that really has none."], "caution": "Some of these results are doubtful; see the notes after them.", "structure": {"cell": {"a": 9.269, "b": 3.464, "c": 6.7, "beta": 110.84}, "sites": [["Co", "2a", 0, 0, 0], ["V", "4i", 0.1973, 0, 0.6609], ["O", "4i", 0.0408, 0, 0.7285], ["O", "4i", 0.3066, 0, 0.4343], ["O", "4i", 0.35, 0, 0.888]], "relaxed_in": "r²SCAN+U (U = 2.3 eV on Co and 1 eV on V)", "starting_structure": "a calculated one from the Materials Project"}, "values": {"electron_mass_mₑ": 5.6, "electron_masses_by_direction_mₑ": {"along b": 2.4, "at 5° from a": 12, "at 5° from the normal to the ab plane": 35}, "electron_density_of_states_mass_mₑ": 13, "effective_density_of_conduction_states_at_300_K_per_cm3": 1.1e+21, "distance_to_the_next_conduction_band_of_its_spin_eV": 0.0, "hole_mass_mₑ": 14, "hole_masses_by_direction_mₑ": {"along b": 7.8, "at 34° from a": 17, "at 34° from the normal to the ab plane": 33}, "hole_density_of_states_mass_mₑ": 15, "effective_density_of_valence_states_at_300_K_per_cm3": 1.5e+21, "distance_to_the_next_valence_band_of_its_spin_eV": 0.07}, "ground_state": {"method": "r²SCAN+U", "program": "dft", "energy_above_hull_meV_per_atom": 0, "magnetic_order": "antiferromagnetic", "kind_of_order_is_decided_in_this_method": false}, "notes_on_the_results": {"notes": ["The magnetic cell is twice as large as the crystal's primitive cell. That folds the bands, so the next band can be the same one, brought from another wavevector.", "The remaining notes are on the crystal's structure and ground state.", "The magnetic order is undecided, since the lowest states are too close to rank with confidence.", "The gap depends on the order: in r²SCAN+U and on the same k-points, another state, with a net moment of 3.0 μB per formula unit, has a gap that is 0.09 eV narrower."], "on_the_method": {"known_error": "We have no test on magnets or on bands as narrow as its electrons' and holes', whose masses depend strongly on the functional and the U, and whose real carriers often hop as small polarons."}}, "run_times": {"this_property": ["r²SCAN+U single point with band energies, 6 runs (18 atoms, 242 k-points, spin-polarised): from 25 s (bands at 2 k-points) to 1.8 min (bands at 320 k-points) on 16 vCPUs, summing to 4.9 min.", "BoltzTraP2, band interpolation and Boltzmann transport (18 atoms, 16 bands, 616 irreducible k-points): 12 s on 4 vCPUs (Intel Xeon).", "Together these used 80 vCPU-minutes."]}}